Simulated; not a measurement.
{"formula": "MgRhIrGa", "space_group": "F-43m", "property": "Bader charges", "method": {"name": "r²SCAN, with Bader's analysis of the density", "program": "our DFT code", "known_error": "In our tests on over 100 crystals, our DFT code's and VASP's mean charges of an element differed by 0.01 e in the median, and by about 0.3 e at most, in perchlorates, where our DFT code's match a calculation with all the electrons."}, "notes": ["A Bader charge is not an oxidation state: in a salt it's usually smaller, and in an alloy it also counts how the atoms share the space.", "Our own script averages the atoms' charges, and gives any maximum of the density on a bond between two like atoms of a non-metal or metalloid to those atoms.", "Electrons between the atoms, as in an electride, count as an atom's unless the density has a maximum there.", "The values leave out spin–orbit coupling."], "values": {"mean_charges_e": {"Mg": 1.62, "Rh": -0.83, "Ir": -1.42, "Ga": 0.63}, "mean_basin_volumes_Å3": {"Mg": 4.7, "Rh": 18.2, "Ir": 21.8, "Ga": 11.2}}, "structure": {"cell": {"a": 6.068}, "sites": [["Mg", "4a", 0, 0, 0], ["Rh", "4c", 0.25, 0.25, 0.25], ["Ir", "4d", 0.75, 0.75, 0.75], ["Ga", "4b", 0.5, 0.5, 0.5]], "relaxed_in": "r²SCAN", "starting_structure": "a calculated one from the Open Quantum Materials Database"}, "ground_state": {"method": "r²SCAN", "program": "our DFT code", "energy_above_hull_meV_per_atom": 2, "magnetic_order": "none"}, "run_times": {"this_property": ["Our DFT code, r²SCAN single point with Bader charges (4 atoms, 16×16×16 k-mesh): 13 s on 4 vCPUs (AMD EPYC)."]}}